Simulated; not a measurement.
{"formula": "Tl2CrHf2S6", "space_group": "C2/m", "property": "refractive index and optical absorption", "method": {"name": "r²SCAN by independent particles, moved to HSE06's gap, without excitons, local fields, phonons or spin–orbit coupling", "program": "dft", "known_error": "We have no test on magnets, and in our tests on 54 other crystals with direct gaps over 1.2 eV, it missed the refractive index measured below the gap by 3% on average."}, "notes": ["HSE06 can open a false gap in a magnetic chalcogenide, pnictide or intermetallic compound of V, Cr, Fe, Co or Ni that is really a metal, or make a real gap far too wide: in one of our tests three times the measured one.", "The onsets share the error of HSE06's gap. In our tests on 44 magnetic insulators of 3d metals, HSE06 missed the measured gap, mostly an edge of absorption, by 0.7 eV on average, and was usually too wide.", "The remaining notes are on the crystal's structure and ground state.", "r²SCAN can choose the wrong magnetic order, or give one to a crystal that really has none."], "caution": "Some of these results are doubtful; see the notes after them.", "values": {"refractive_index_at_long_wavelengths": 2.84, "electronic_permittivity": 8.04, "refractive_index_at_589_nm": 2.35, "refractive_index_at_589_nm_by_polarisation": {"at 3° from a": 2.09, "along b": 2.41, "nearly perpendicular to the ab plane": 2.64}, "birefringence_at_long_wavelengths": 0.194, "birefringence_at_589_nm": 0.542, "abbe_number": null, "onset_of_direct_absorption_at_1_per_μm_eV": 1.33, "onset_above_band_gap_eV": 0.13, "onset_of_direct_absorption_at_10_per_μm_eV": 1.6, "direct_absorption_at_589_nm_per_μm": 17, "efficiency_of_an_ideal_solar_cell_0.5_μm_thick_by_direct_absorption_percent": 29.6}, "structure": {"cell": {"a": 6.341, "b": 11.067, "c": 7.908, "beta": 105.03}, "sites": [["Tl", "4g", 0, 0.1638, 0], ["Cr", "2c", 0, 0, 0.5], ["Hf", "4h", 0, 0.3301, 0.5], ["S", "4i", 0.2675, 0, 0.3224], ["S", "8j", 0.2348, 0.1689, 0.6904]], "relaxed_in": "r²SCAN", "starting_structure": "a calculated one from the Alexandria database"}, "ground_state": {"method": "r²SCAN", "program": "dft", "energy_above_hull_meV_per_atom": 12, "magnetic_order": "antiferromagnetic"}, "notes_on_the_results": {"notes": ["Every transition is moved up by 0.93 eV, which makes the least direct gap 1.22 eV, as in HSE06. The band gap in HSE06 is 1.20 eV, and without phonons nothing is absorbed between the two.", "The transition across r²SCAN's least direct gap is forbidden or nearly so: its Kane energy 2|p|²/m is under 0.01 eV. The first transition at that point whose mean Kane energy is 1 eV or more lies 2.78 eV higher.", "Some polarisation reaches 1 per μm at 1.31 eV, and at 1.40 eV all of them do, a spread of 0.10 eV. The first polarisation lies along b and the last along c, 90° apart.", "Up to 8 eV, the mean ε₂, smoothed by 0.1 eV, has peaks of 4.7 at 2.0 eV, 9.3 at 4.5 eV and 8.7 at 6.0 eV.", "Light of 589 nm lies above the direct gap, so the index there is the real part of a complex one, which we haven't tested and which can change fast with the wavelength. The mean index doesn't rise from 656 nm to 486, where it is 3.14 and 2.71, so it has no Abbe number.", "Sunlight (AM1.5G) offers 40.2 mA/cm² above the band gap of 1.20 eV, of which a film 500 nm thick on a mirror, with no reflection at its front, absorbs 35.8. With only the radiative loss of a perfect absorber with that gap, a film's efficiency would be 29.6%. That is as uncertain as the absorption near the edge.", "The shift exceeds the gap that it corrects, so the strength of the absorption near the edge is uncertain. Where that absorption is strong, the index is uncertain too, even at long wavelengths. In a magnet one shift for all transitions is crude, and those within an ion's own shell, which colour many such crystals, are missing. If p, d or f levels of Tl form a band edge, spin–orbit coupling mixes them, which can brighten a weak or forbidden transition, though not one that parity forbids, and can shrink the spread between polarisations.", "The remaining notes are on the crystal's structure and ground state.", "Calculated moments can open a gap as narrow as this crystal's in one that is really a metal, as r²SCAN's do in TaSe₂, though a real gap may also be wider."]}, "run_times": {"this_property": ["HSE06 single point with band energies (22 atoms, 20 k-points, bands at 8 k-points, spin-polarised): 74 s on 32 vCPUs (Intel Xeon).", "r²SCAN single point with independent-particle optics (22 atoms, 180 k-points, 90-point k-mesh for the optics, 256 bands, k·p interpolation between the k-points, spin-polarised): 84 s on 16 vCPUs (AMD EPYC).", "r²SCAN single point with independent-particle optics (22 atoms, 180 k-points, 1 k-point for the optics, 58 empty bands, spin-polarised): 2.9 min on 16 vCPUs (Intel Xeon).", "Together these used 1.8 vCPU-hours."]}}